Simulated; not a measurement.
{"material": "amorphous SiO₂/largely crystalline HfO₂ with an oxide layer of 75% V and 25% Lu", "family": "dipole layers between amorphous silica and largely crystalline hafnia", "design": {"dopant": "Lu", "codopant": "V", "share": 75}, "added_cations_1e14_per_cm2": {"Lu": 1.81, "V": 5.44}, "method": "Learned potentials made this structure. NEP89 quenched the two films, and PET-MAD relaxed them, and then, with every mass set to 25 u, melted the middle of the stack at 5000 K, held it at 3200 K for 4.5 ps, cooled it to 1400 K in 9 ps and then to 100 K, and relaxed it. r²SCAN at 500 eV (PAW, Γ point, dipole correction) then relaxed it for up to 12 steps, towards 0.12 eV/Å. Atoms tagged 0 stayed where the potentials put them, and those tagged 2 moved as one body. The undoped stacks' and crystalline oxides' values were calculated beforehand in the DFT code, with the same PAW files. A threshold shift is the vacuum step of a blank, which is the same stack with a layer of HfO₂, less this stack's.", "check_against_measurements": "This method missed its check: for six elements, differences between mean shifts were 0.32 V off, where 0.25 was allowed and predicting no change gives 0.44. That supports a large change's direction, and not its size. The other quantities are unchecked. No measured shift was compared for Lu. No measured shift was compared for V.", "limits": "There is no silicon channel, gate metal or fixed charge, and the layer was put at the interface by hand. The potentials have no explicit long-range electrostatics. PET-MAD's energies favour large dipoles more than r²SCAN's do, so it probably exaggerates differences between layers. The slab's free faces can set its gap. The melt's height is fixed by an assumed volume for each oxide, which the added thickness mostly repeats.", "note": "This is one small glass. Its step scatters from glass to glass by 0.6 to 1.2 V, depending on the layer, so only the mean of many is a prediction. A state's shares are as the DFT code divides it among the atoms, and another division would give other shares.", "zero_of_the_shifts": "The blank only adds HfO₂ to HfO₂, which should shift nothing, yet its vacuum step lies 0.26 ± 0.05 V from that of the stack with no layer, for an unknown cause. So the zero of these shifts is unsure by about that much, and those from the blank were mostly more negative than the measured ones. This layer's mean shift is negative from the blank and positive from the stack with no layer, so the calculation doesn't show which way it moves a threshold.", "threshold_shift_of_all_cells_V": {"mean": -0.112, "standard_error": 0.066, "cells": 127, "mean_from_the_stack_with_no_layer": 0.15}, "r2SCAN": {"vacuum_step_hafnia_less_silica_eV": -1.995, "slab_gap_eV": 1.865, "highest_filled_state_shares": {"O": 0.93, "Si": 0.03, "Hf": 0.0, "Lu": 0.04, "V": 0.01}, "lowest_empty_state_shares": {"O": 0.23, "Si": 0.0, "Hf": 0.01, "Lu": 0.0, "V": 0.75}, "threshold_shift_V": 0.315, "largest_force_left_eV_per_angstrom": 0.138, "dopants": {"Lu": {"effective_coordination_number": 4.57, "oxygen_bond_angstrom": 2.154, "share_of_its_oxygens_on_Si": 0.2, "share_of_its_oxygens_on_Hf": 0.5}, "V": {"effective_coordination_number": 4.28, "oxygen_bond_angstrom": 1.753, "share_of_its_oxygens_on_Si": 0.16, "share_of_its_oxygens_on_Hf": 0.56}}, "Si_O_Si_bridges": 45, "oxygens_on_one_Si": 6, "O_O_bonds": 0}, "structure_from_the_learned_potentials": {"cell_angstrom": [10.5, 10.5, 30.0], "elements": "O O Si O O Si O Si Si O O O Si O O O O O O O O O O Si O O O O O Si Si O Si Si O O O O Si O O O O Si Si O Si Si Si O O Si Si O Si O O O Si O O O Si O Si O O Si O O O Si O O Hf O O O Hf O Hf O O O O O O Hf O O Hf O O O O O Hf O Hf O Hf O Hf O Hf Hf O Hf Hf Hf O Hf O O Hf O O Hf O Hf O Hf O O O O O O O O Hf Hf O Hf O O O O Hf O Hf O O O O O O O O O Lu V O V O O O O Lu V O O V V O O O O O V", "tags": "10111001000001111011110001100110010111100010001010000010110100100001101012122121121112211211112112221122221222212121212211221221111211122221121211111111111111111111111111", "positions_angstrom": [[6.402, 6.602, 10.899], [4.267, 9.809, 8.953], [1.955, 1.211, 12.044], [9.326, 2.015, 14.528], [0.39, 1.282, 12.469], [1.011, 0.326, 6.906], [6.202, 9.382, 7.033], [5.908, 0.754, 12.132], [4.406, 6.244, 7.375], [1.91, 1.123, 5.805], [3.037, 5.492, 7.766], [6.726, 3.792, 5.345], [10.164, 8.204, 6.793], [1.207, 6.571, 10.058], [8.897, 0.11, 11.257], [2.562, 10.443, 12.872], [8.689, 2.591, 11.93], [7.624, 4.59, 7.763], [2.724, 8.96, 10.723], [4.914, 3.481, 15.192], [5.253, 2.04, 12.862], [2.325, 0.945, 10.449], [8.337, 10.475, 8.023], [10.288, 6.881, 9.335], [7.386, 8.302, 9.072], [1.992, 4.12, 9.558], [7.655, 8.489, 11.848], [5.408, 3.419, 7.627], [9.9, 5.67, 8.329], [3.495, 9.318, 12.139], [8.303, 9.771, 12.569], [10.489, 1.35, 7.612], [3.357, 1.663, 6.331], [2.251, 5.421, 10.549], [8.288, 2.269, 6.692], [2.003, 5.17, 12.12], [3.829, 5.836, 10.493], [2.264, 4.104, 14.68], [7.616, 7.59, 10.527], [9.252, 4.658, 5.841], [2.946, 2.609, 7.612], [0.332, 9.541, 6.18], [4.85, 10.126, 11.735], [2.288, 4.052, 7.941], [7.985, 3.82, 6.373], [8.599, 2.178, 9.327], [8.237, 1.534, 10.79], [4.647, 9.438, 7.412], [2.76, 10.131, 9.547], [0.233, 6.815, 6.158], [1.908, 10.267, 8.13], [6.268, 4.406, 8.616], [8.918, 1.454, 7.93], [4.84, 5.424, 6.009], [1.782, 3.968, 13.174], [10.433, 8.205, 8.408], [3.884, 8.092, 13.114], [6.079, 4.129, 10.194], [7.622, 9.087, 7.687], [9.095, 6.924, 10.417], [4.16, 0.255, 6.559], [5.475, 5.844, 8.583], [9.869, 2.423, 13.027], [4.175, 7.852, 7.165], [10.364, 5.351, 6.797], [8.543, 8.26, 6.634], [1.026, 4.237, 6.94], [5.324, 5.415, 10.973], [9.57, 3.692, 16.916], [4.233, 2.712, 5.415], [6.633, 1.292, 10.779], [5.255, 3.833, 6.03], [8.178, 4.353, 20.717], [6.675, 0.87, 24.594], [6.998, 2.61, 20.548], [6.678, 4.369, 24.604], [1.424, 0.868, 24.595], [0.222, 9.545, 18.994], [2.72, 9.61, 24.226], [8.123, 7.837, 20.618], [7.07, 6.046, 20.562], [9.445, 2.617, 22.835], [8.101, 0.858, 20.808], [0.283, 4.379, 20.899], [0.297, 0.862, 20.954], [9.117, 7.869, 24.647], [6.723, 6.116, 22.643], [4.269, 4.415, 19.446], [3.032, 2.786, 18.861], [6.72, 9.619, 22.637], [1.538, 6.034, 20.508], [9.446, 0.844, 17.016], [3.12, 8.554, 20.015], [5.568, 7.79, 20.89], [6.724, 2.626, 22.641], [8.496, 7.865, 17.054], [9.538, 4.272, 19.125], [1.472, 6.114, 22.643], [2.722, 2.613, 24.229], [6.676, 7.871, 24.596], [6.894, 9.692, 20.479], [5.607, 4.387, 21.033], [7.972, 9.616, 24.221], [4.192, 9.612, 22.835], [0.058, 0.867, 23.121], [7.972, 2.615, 24.225], [8.236, 9.695, 18.941], [7.972, 6.116, 24.228], [2.721, 6.111, 24.23], [0.057, 7.866, 23.122], [3.865, 7.863, 24.653], [4.35, 1.022, 19.052], [3.87, 4.362, 24.655], [4.335, 4.39, 17.378], [5.306, 7.864, 23.125], [0.503, 7.836, 20.963], [4.194, 6.114, 22.842], [9.478, 0.852, 19.259], [1.424, 7.863, 24.598], [0.061, 4.367, 23.125], [2.777, 4.328, 20.833], [1.557, 9.688, 20.489], [9.117, 0.864, 24.646], [9.444, 9.618, 22.829], [4.935, 7.826, 17.752], [3.865, 0.858, 24.648], [1.474, 2.623, 22.642], [5.564, 1.018, 20.94], [8.242, 6.022, 18.783], [8.332, 2.558, 18.975], [6.71, 6.681, 17.18], [5.311, 4.366, 23.129], [3.283, 6.267, 19.386], [1.708, 2.585, 20.469], [0.334, 2.586, 19.019], [4.197, 2.616, 22.842], [1.47, 9.614, 22.639], [9.12, 4.365, 24.649], [5.306, 0.864, 23.123], [5.747, 6.029, 19.04], [9.387, 7.857, 19.029], [1.428, 4.366, 24.603], [5.388, 9.76, 19.173], [9.445, 6.116, 22.839], [5.907, 7.287, 15.404], [9.192, 9.438, 13.852], [0.158, 3.798, 13.171], [3.28, 6.74, 15.424], [5.109, 4.89, 12.506], [0.26, 6.106, 18.952], [2.877, 3.064, 16.329], [8.907, 2.327, 16.213], [2.86, 10.402, 18.017], [5.647, 3.597, 13.568], [2.837, 0.833, 20.501], [3.798, 9.389, 15.561], [6.786, 4.743, 16.811], [4.676, 1.804, 17.033], [9.482, 9.44, 15.882], [4.287, 7.816, 14.882], [7.221, 2.284, 16.363], [1.022, 9.192, 16.223], [2.419, 10.146, 16.384], [4.487, 7.713, 19.364], [7.183, 3.797, 13.827], [5.676, 2.807, 18.996], [2.521, 2.659, 12.481], [2.07, 1.173, 15.778], [7.039, 0.162, 13.128], [5.683, 3.321, 16.827]]}, "structure_after_r2SCAN": {"cell_angstrom": [10.5, 10.5, 30.0], "elements": "O O Si O O Si O Si Si O O O Si O O O O O O O O O O Si O O O O O Si Si O Si Si O O O O Si O O O O Si Si O Si Si Si O O Si Si O Si O O O Si O O O Si O Si O O Si O O O Si O O Hf O O O Hf O Hf O O O O O O Hf O O Hf O O O O O Hf O Hf O Hf O Hf O Hf Hf O Hf Hf Hf O Hf O O Hf O O Hf O Hf O Hf O O O O O O O O Hf Hf O Hf O O O O Hf O Hf O O O O O O O O O Lu V O V O O O O Lu V O O V V O O O O O V", "tags": "10111001000001111011110001100110010111100010001010000010110100100001101012122121121112211211112112221122221222212121212211221221111211122221121211111111111111111111111111", "positions_angstrom": [[6.422, 6.596, 10.885], [4.267, 9.809, 8.953], [1.935, 1.341, 11.952], [9.313, 2.127, 14.379], [0.343, 1.416, 12.263], [1.011, 0.326, 6.906], [6.202, 9.382, 7.033], [5.852, 0.752, 12.065], [4.406, 6.244, 7.375], [1.91, 1.123, 5.805], [3.037, 5.492, 7.766], [6.726, 3.792, 5.345], [10.164, 8.204, 6.793], [1.229, 6.614, 10.003], [8.857, 0.126, 11.175], [2.491, 10.577, 12.824], [8.553, 2.619, 11.867], [7.624, 4.59, 7.763], [2.62, 9.039, 10.698], [4.842, 3.55, 15.041], [5.188, 2.05, 12.753], [2.398, 1.044, 10.391], [8.337, 10.475, 8.023], [10.288, 6.881, 9.335], [7.386, 8.302, 9.072], [1.996, 4.137, 9.56], [7.64, 8.496, 11.836], [5.408, 3.419, 7.627], [9.9, 5.67, 8.329], [3.374, 9.407, 12.108], [8.277, 9.809, 12.488], [10.489, 1.35, 7.612], [3.357, 1.663, 6.331], [2.264, 5.474, 10.498], [8.288, 2.269, 6.692], [2.009, 5.297, 12.074], [3.831, 5.899, 10.432], [2.09, 4.263, 14.605], [7.627, 7.59, 10.518], [9.252, 4.658, 5.841], [2.946, 2.609, 7.612], [0.332, 9.541, 6.18], [4.791, 10.104, 11.734], [2.288, 4.052, 7.941], [7.985, 3.82, 6.373], [8.599, 2.178, 9.327], [8.16, 1.532, 10.739], [4.647, 9.438, 7.412], [2.766, 10.186, 9.522], [0.233, 6.815, 6.158], [1.908, 10.267, 8.13], [6.268, 4.406, 8.616], [8.918, 1.454, 7.93], [4.84, 5.424, 6.009], [1.699, 4.094, 13.083], [10.433, 8.205, 8.408], [3.662, 8.165, 13.096], [6.062, 4.13, 10.191], [7.622, 9.087, 7.687], [9.11, 6.936, 10.428], [4.16, 0.255, 6.559], [5.475, 5.844, 8.583], [9.815, 2.527, 12.859], [4.175, 7.852, 7.165], [10.364, 5.351, 6.797], [8.543, 8.26, 6.634], [1.026, 4.237, 6.94], [5.309, 5.446, 10.922], [9.445, 4.046, 16.618], [4.233, 2.712, 5.415], [6.565, 1.244, 10.689], [5.255, 3.833, 6.03], [8.094, 4.745, 20.471], [6.558, 1.284, 24.284], [6.92, 3.021, 20.252], [6.562, 4.784, 24.294], [1.307, 1.282, 24.285], [0.065, 9.95, 18.703], [2.603, 10.024, 23.916], [7.965, 8.24, 20.366], [6.969, 6.417, 20.29], [9.328, 3.032, 22.525], [7.974, 1.252, 20.556], [0.201, 4.814, 20.603], [0.188, 1.262, 20.654], [9.0, 8.284, 24.337], [6.606, 6.53, 22.332], [4.162, 4.821, 19.122], [2.97, 3.127, 18.652], [6.603, 10.034, 22.327], [1.542, 6.593, 20.165], [9.394, 1.216, 16.85], [2.84, 8.569, 20.039], [5.429, 8.075, 20.61], [6.608, 3.04, 22.33], [8.383, 8.233, 16.834], [9.485, 4.69, 18.891], [1.355, 6.528, 22.332], [2.605, 3.028, 23.918], [6.559, 8.285, 24.286], [6.774, 10.075, 20.207], [5.502, 4.781, 20.714], [7.855, 10.03, 23.911], [4.075, 10.026, 22.525], [-0.059, 1.282, 22.811], [7.856, 3.03, 23.915], [8.061, 10.102, 18.675], [7.856, 6.531, 23.918], [2.604, 6.526, 23.92], [-0.06, 8.281, 22.812], [3.748, 8.278, 24.342], [4.194, 1.346, 18.833], [3.753, 4.776, 24.344], [4.239, 4.681, 17.076], [5.189, 8.278, 22.815], [0.259, 8.268, 20.644], [4.078, 6.528, 22.532], [9.368, 1.243, 19.024], [1.307, 8.278, 24.288], [-0.056, 4.781, 22.815], [2.673, 4.815, 20.496], [1.513, 10.083, 20.117], [9.0, 1.278, 24.336], [9.327, 10.032, 22.519], [4.926, 8.246, 17.487], [3.748, 1.273, 24.338], [1.358, 3.038, 22.331], [5.463, 1.455, 20.575], [8.164, 6.395, 18.546], [8.269, 2.969, 18.725], [6.666, 7.05, 16.921], [5.194, 4.78, 22.819], [3.192, 6.628, 18.852], [1.591, 3.03, 20.206], [0.261, 2.996, 18.73], [4.08, 3.031, 22.531], [1.354, 10.029, 22.328], [9.003, 4.779, 24.338], [5.189, 1.278, 22.812], [5.645, 6.442, 18.746], [9.316, 8.248, 18.862], [1.311, 4.781, 24.293], [5.065, 9.99, 19.123], [9.328, 6.531, 22.528], [5.806, 7.508, 15.172], [9.238, 9.557, 13.728], [0.08, 3.918, 12.96], [3.171, 6.937, 15.449], [5.043, 4.94, 12.452], [0.189, 6.544, 18.676], [2.851, 3.214, 16.179], [8.821, 2.64, 15.997], [2.655, 10.523, 18.048], [5.59, 3.614, 13.452], [2.71, 1.241, 20.317], [3.672, 9.616, 15.475], [6.694, 5.043, 16.608], [4.548, 1.951, 16.91], [9.43, 9.776, 15.737], [4.136, 8.003, 14.823], [7.122, 2.562, 16.183], [0.956, 9.326, 16.116], [2.298, 10.313, 16.329], [4.394, 8.062, 19.079], [7.129, 3.824, 13.719], [5.654, 3.274, 18.639], [2.475, 2.777, 12.452], [1.887, 1.322, 15.752], [7.008, 0.19, 13.056], [5.676, 3.625, 16.72]]}, "run_times": ["melt and quench of 2 cells with the learned potential PET-MAD, 64 runs (170 atoms): 2,165 to 5,495 s each on 4 vCPUs (AMD EPYC, Intel Xeon).", "r²SCAN relaxation, 128 runs (170 atoms): 115 to 897 s each on 16 vCPUs (AMD EPYC, Intel Xeon).", "HSE06 single point, 4 runs (170 atoms): 672 to 1,406 s each on 16 vCPUs (AMD EPYC, Intel Xeon)."]}